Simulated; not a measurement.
{"formula": "ScBr2Cl", "space_group": "C2/m", "property": "refractive index and optical absorption", "method": {"name": "r²SCAN+rVV10 by independent particles, moved to HSE06's gap, without excitons, local fields, phonons or spin–orbit coupling", "program": "dft", "known_error": "In our tests on 54 crystals with direct gaps over 1.2 eV, it missed the refractive index measured below the gap by 3% on average, while Abbe numbers were about a quarter too high, and absorption near the edge was often only half the measured."}, "notes": ["Local fields would lower the index and the absorption most for light polarised perpendicular to its layers. In our tests on four layered semiconductors, that index less the one within the layers was 0.2 to 0.6 too high, so a large birefringence may be half the real one, and a small one many times too small or of the wrong sign.", "The onsets rest on HSE06's gap, which is too narrow in such halides, and leave out excitons, which lower a real edge and so take back part of that error. In our tests on five, that gap lay from 1.5 eV under the measured edge of absorption to 0.3 above it.", "Coordinates of k are in the reciprocal axes of the conventional cell.", "The remaining notes are on the crystal's structure and ground state.", "The gap of a halide in r²SCAN+rVV10 is typically 25 to 35% too narrow, by our tests."], "structure": {"cell": {"a": 6.648, "b": 11.205, "c": 6.599, "beta": 109.04}, "sites": [["Sc", "4g", 0, 0.1641, 0], ["Br", "8j", 0.2464, 0.1732, 0.7567], ["Cl", "4i", 0.2103, 0, 0.2276]], "relaxed_in": "r²SCAN+rVV10", "starting_structure": "a calculated one, made by putting other elements into a structure from the Materials Project or the Crystallography Open Database and relaxing it with the learned potential PET-OMat"}, "values": {"refractive_index_at_long_wavelengths": 1.93, "electronic_permittivity": 3.73, "refractive_index_at_589_nm": 1.99, "refractive_index_at_589_nm_by_polarisation": {"at 37° from c": 1.95, "along b": 1.99, "at 18° from a": 2.04}, "birefringence_at_long_wavelengths": 0.075, "birefringence_at_589_nm": 0.09, "abbe_number": 21, "onset_of_direct_absorption_at_1_per_μm_eV": 4.34, "onset_above_band_gap_eV": 0.21, "onset_of_direct_absorption_at_10_per_μm_eV": 4.57, "direct_absorption_at_589_nm_per_μm": 0, "efficiency_of_an_ideal_solar_cell_0.5_μm_thick_by_direct_absorption_percent": 0.0}, "ground_state": {"method": "r²SCAN+rVV10", "program": "dft", "energy_above_hull_meV_per_atom": 6, "magnetic_order": "none"}, "notes_on_the_results": {"notes": ["Every transition is moved up by 0.93 eV, which makes the least direct gap 4.14 eV, as in HSE06. That is also its band gap.", "The transition across r²SCAN+rVV10's least direct gap, at the zone-boundary point k = (0, 1, 0), is forbidden or nearly so: its Kane energy 2|p|²/m is under 0.01 eV. The first transition at that point whose mean Kane energy is 1 eV or more lies 0.90 eV higher.", "Some polarisation reaches 1 per μm at 4.33 eV, and at 4.53 eV all of them do, a spread of 0.20 eV. The first polarisation lies at 21° from a and the last along b, 90° apart.", "Up to 11 eV, the mean ε₂, smoothed by 0.1 eV, has peaks of 4.4 at 5.2 eV, 5.2 at 6.5 eV, 4.6 at 7.1 eV and 2.3 at 9.1 eV."]}, "run_times": {"this_property": ["HSE06 single point with band energies (8 atoms, 3×3×3 k-mesh, bands at 5 k-points): 6 s on 16 vCPUs (AMD EPYC).", "r²SCAN+rVV10 single point with independent-particle optics (8 atoms, 84 k-points, 84 bands, k·p interpolation between the k-points): 45 s on 4 vCPUs (Intel Xeon).", "r²SCAN+rVV10 single point with independent-particle optics (8 atoms, 84 k-points, 1 k-point for the optics, 28 empty bands): 24 s on 4 vCPUs (Intel Xeon).", "Together these used 6.2 vCPU-minutes."]}}